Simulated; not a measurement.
{"formula": "C11H12Br2N2Pd", "space_group": "P-1", "property": "relaxed structure and formation energy", "method": {"name": "r²SCAN+rVV10", "program": "dft", "known_error": "On molecular and organic crystals with hydrogen in our tests, none with a Hubbard U, it put 14 formation energies 0.1 eV per atom below their measured enthalpies, and made volumes 5% too small, on average. Its competing phases and elements may have used any of our builds. Put on one zero, their energies agreed within 0.13 meV per atom in nine of ten, but about one magnetic run in fifty ended in another state."}, "notes": ["The hull is built from a list of measured and predicted phases of these elements, in the same method. Most of those were relaxed by a learned potential and then loosely by DFT, which in a few left the potential's cell as it was.", "In our tests the cohesive energies of 22 transition metals missed by 0.4 eV per atom on average, and a compound carries its elements' errors in proportion.", "The formation energy leaves out zero-point energy, which matters with so much hydrogen.", "The cohesive energy is relative to free atoms, and not to free molecules.", "An organic compound can lie far above the hull and still keep, since its bonds change only over high barriers.", "The groups are judged by their atoms' distances, and leave out bonds to metals.", "A label such as N1 counts that element's sites, in the structure's order.", "Our list of phases has no other structure of this formula, so none was compared."], "caution": "Some of these results are doubtful; see the notes after them.", "values": {"formation_energy_eV_per_atom": -0.03, "energy_above_hull_meV_per_atom": 273, "cohesive_energy_eV_per_atom": 4.67, "band_gap_eV": 1.41, "gap_is_direct": false, "least_direct_gap_eV": 1.42, "density_g_per_cm3": 2.34, "volume_Å3_per_atom": 11.09, "magnetic_order": "none", "covalent_groups_of_non_metals_per_formula_unit": {"C4H6N2": 1, "C7H6": 1}, "dimensions_of_bonding": 0, "is_polar": false, "nearest_neighbours_Å": {"H–C": 1.08, "N–C": 1.33, "C–C": 1.37, "Pd–C": 1.94, "Pd–Br": 2.46}, "neighbours": {"N1": "3 C (1 at 1.35, 1 at 1.37 and 1 at 1.45 Å)", "N2": "2 C at 1.33 and 1.37 Å (106° apart) and 1 Pd at 2.13 Å", "H1, H2, H3, H4, H5, H6, H7, H8, H9, H10, H11 and H12": "1 C at 1.08 to 1.09 Å", "Pd": "1 C at 1.94 Å, 1 N at 2.13 Å (C–Pd–N 177°) and 2 Br at 2.46 and 2.48 Å [PdCNBr₂ square]", "C1": "3 H at 1.09 Å and 1 N at 1.45 Å", "C2": "1 H at 1.08 Å and 2 N at 1.33 and 1.35 Å (N–C–N 111°)", "C3, C5, C8, C9, C10 and C11": "1 H at 1.08 to 1.09 Å and 2 C at 1.38 to 1.41 Å (C–C–C 128 to 130°)", "C4 and C6": "1 H at 1.08 Å, 1 C at 1.37 Å and 1 N at 1.37 Å (C–C–N 106 to 109°)", "C7": "2 C at 1.41 Å (125° apart) and 1 Pd at 1.94 Å", "Br1 and Br2": "1 Pd at 2.46 to 2.48 Å"}, "lowest_mixture_of_other_formulas": [{"formula": "NH4Br", "space_group": "P-43m", "share_of_atoms": 0.429, "formation_energy_eV_per_atom": -0.6, "structure_is_from": "the Materials Project"}, {"formula": "C", "share_of_atoms": 0.357}, {"formula": "CH4", "space_group": "I-43m", "share_of_atoms": 0.179, "formation_energy_eV_per_atom": -0.258, "structure_is_from": "the Materials Project"}, {"formula": "Pd", "share_of_atoms": 0.036}], "energy_above_that_mixture_meV_per_atom": 273}, "structure": {"cell": {"a": 5.674, "b": 8.115, "c": 13.754, "alpha": 85.55, "beta": 86.29, "gamma": 80.16}, "sites": [["N", "2i", 0.0005, 0.1621, 0.4069], ["N", "2i", 0.0312, 0.9324, 0.3287], ["H", "2i", -0.0324, 0.4249, 0.2362], ["H", "2i", 0.0774, 0.6594, 0.4901], ["H", "2i", 0.0369, 0.1547, 0.1852], ["H", "2i", 0.1076, 0.3973, 0.407], ["H", "2i", 0.2276, 0.2448, 0.4986], ["H", "2i", 0.1997, 0.6126, 0.9541], ["H", "2i", 0.3302, 0.0315, 0.714], ["H", "2i", 0.3313, 0.9901, 0.3982], ["H", "2i", 0.2936, 0.8754, 0.9686], ["H", "2i", 0.3676, 0.7379, 0.6152], ["H", "2i", 0.3685, 0.0142, 0.1004], ["H", "2i", 0.3887, 0.401, 0.8589], ["Pd", "2i", 0.1763, 0.7135, 0.255], ["C", "2i", 0.0688, 0.2948, 0.4585], ["C", "2i", 0.1468, 0.023, 0.3793], ["C", "2i", 0.1412, 0.3878, 0.1985], ["C", "2i", 0.1996, 0.9828, 0.676], ["C", "2i", 0.1807, 0.2266, 0.167], ["C", "2i", 0.221, 0.8392, 0.6276], ["C", "2i", 0.2935, 0.5084, 0.1911], ["C", "2i", 0.3652, 0.6355, 0.915], ["C", "2i", 0.3773, 0.1432, 0.1137], ["C", "2i", 0.4238, 0.7933, 0.9255], ["C", "2i", 0.482, 0.5072, 0.86], ["Br", "2i", 0.0769, 0.1945, 0.8855], ["Br", "2i", 0.493, 0.6258, 0.3713]], "relaxed_in": "r²SCAN+rVV10", "before_relaxation": {"source": "a measured one from the Crystallography Open Database", "space_group": "P-1", "cell": {"a": 5.641, "b": 8.167, "c": 14.238, "alpha": 87.72, "beta": 88.24, "gamma": 80.56}, "sites": [["N", "2i", 0.0069, 0.1563, 0.406], ["N", "2i", 0.0349, 0.9301, 0.3246], ["H", "2i", 0.012, 0.408, 0.2348], ["H", "2i", 0.046, 0.679, 0.4936], ["H", "2i", 0.08, 0.158, 0.1866], ["H", "2i", 0.115, 0.37, 0.4267], ["H", "2i", 0.208, 0.24, 0.4961], ["H", "2i", 0.226, 0.617, 0.9462], ["H", "2i", 0.3, 0.024, 0.7122], ["H", "2i", 0.304, 0.99, 0.3973], ["H", "2i", 0.31, 0.866, 0.9604], ["H", "2i", 0.333, 0.759, 0.6227], ["H", "2i", 0.379, 0.034, 0.1033], ["H", "2i", 0.41, 0.413, 0.8642], ["Pd", "2i", 0.1787, 0.7116, 0.2529], ["C", "2i", 0.0766, 0.2857, 0.4624], ["C", "2i", 0.15, 0.0178, 0.3784], ["C", "2i", 0.1563, 0.3797, 0.2003], ["C", "2i", 0.1943, 0.9821, 0.6817], ["C", "2i", 0.196, 0.22, 0.1678], ["C", "2i", 0.2143, 0.8429, 0.6323], ["C", "2i", 0.298, 0.5057, 0.1902], ["C", "2i", 0.368, 0.6352, 0.9144], ["C", "2i", 0.3868, 0.1405, 0.1141], ["C", "2i", 0.4201, 0.794, 0.924], ["C", "2i", 0.4856, 0.5064, 0.8628], ["Br", "2i", 0.0628, 0.201, 0.8868], ["Br", "2i", 0.4784, 0.6185, 0.3719]]}}, "measured": ["Measured at 123 K: a = 5.641 Å, b = 8.167 Å, c = 14.238 Å, α = 87.72°, β = 88.24° and γ = 80.56° (Organometallics, 2012; COD 4079588). The relaxed volume is 3.9% smaller. In the measured cell, the relaxed fractional coordinates put every atom but H within 0.11 Å of its measured place, and every H within 0.35 Å. A measured place of H is often rough, above all where it was found with X-rays, which hardly see H and put it too near the atom that it is bonded to."], "notes_on_the_results": {"notes": ["DFT reaches this structure both by itself and after a learned potential has taken the relaxation's first steps. No distortion of lower symmetry was looked for, except any that an order of spins or orbitals brings, so the crystal may be unstable against one.", "The strongest bonds, judged by their lengths, form separate PdC₁₁N₂H₁₂Br₂ groups, and the shortest contact between those is H–H at 2.31 Å. Between atoms other than H it is C–C at 3.25 Å.", "The formation energy is relative to N₂ molecules, H₂ molecules, fcc Pd (ferromagnetic in r²SCAN+rVV10, unlike the real metal; the moments lower that metal by about 10 meV per Pd atom), graphite and solid Br₂.", "No moments survive from a start with parallel spins.", "The band gap is indirect, from the zone-boundary point k = (0, 0.5, 0.5) to the zone-boundary point k = (0, 0.5, 0). At their nearest, the two edges' k-points lie 0.23 Å⁻¹ apart. The least direct gap lies at the zone-boundary point k = (0, 0.5, 0.5). Here k is in the reciprocal axes of the conventional cell.", "In our tests on crystals of molecules, so narrow a gap in r²SCAN+rVV10 was typically 25 to 40% narrower than HSE06's."]}, "run_times": {"relaxation_and_ground_state": ["The learned potential PET-MAD, first guess at the structure, which DFT may not use (56 atoms): 37 s on 4 vCPUs (AMD EPYC).", "r²SCAN+rVV10 single point, 2 runs (56 atoms, spin-polarised): 21 s (16 k-points) and 28 s (18 k-points) on 16 vCPUs (Intel Xeon).", "r²SCAN+rVV10 relaxation, 5 runs (56 atoms): from 14 s (16 k-points, 2 steps) to 52 s (18 k-points, 14 steps) on 16 vCPUs (Intel Xeon), summing to 2.8 min.", "r²SCAN+rVV10 single point with band energies, 2 runs (56 atoms, 16 k-points): 45 s (bands at 75 k-points) and 46 s (bands at 72 k-points) on 16 vCPUs (Intel Xeon).", "Together these used 84 vCPU-minutes."]}}